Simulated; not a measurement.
{"formula": "Nd4S3Br6", "space_group": "C2/c", "property": "phonon spectrum", "method": {"name": "harmonic phonons by finite displacements in r²SCAN+rVV10", "program": "Our DFT code for the forces and phonopy 4.13 for the interpolation, with our own scripts for the force constants and sums", "known_error": "In our tests of r²SCAN on insulators without moments, the highest optical frequency at Γ, without any longitudinal shift, was typically 1.3% from the measured one (91 crystals) and the entropy at 298 K 1.2% (62), with nine in ten within about 6 and 4%, but one soft polar mode was 30% too low."}, "notes": ["The force constants are from frozen waves at 6 distinct wavevectors, on a superlattice that is at least 13 Å across.", "The LO–TO splitting is from Born charges and ε∞ found by perturbation theory in our DFT code with r²SCAN.", "The optical frequencies at Γ are without the shift of the longitudinal modes.", "The sums over the modes are given whether or not the crystal survives to each temperature, and leave out anharmonicity and thermal expansion.", "The sums also lack the part of the 4f electrons that are held in the core.", "An instability between the calculated wavevectors could be missed, as could a weak one to a uniform strain.", "The Debye temperature is that of a Debye spectrum with the same mean frequency, and can lie far from the usual one, which rests on the sound waves.", "The dispersion's lines are in the reciprocal axes of the conventional cell, and run from Γ up to the wave that doubles the primitive cell. A point with * is interpolated, which is least sure for the lowest branches, and can make a real mode imaginary. At ζ = 0 the longitudinal modes have their shift for that direction.", "Wavevectors q are in the reciprocal axes of the conventional cell.", "Our tests of these vibrations against measurement had no crystal with a partly filled 4f shell in the core.", "The remaining notes are on the crystal's structure and ground state.", "Nd is calculated as trivalent, with its 4f electrons held in the core, so their moment and levels are left out. Its PAW file is pslibrary's, regenerated with an added f projector that was set by agreement with VASP.", "The gap in r²SCAN+rVV10 is usually too narrow, but the 4f levels that are left out, above all Pr's and Tb's, can really lie inside a wide gap, and make the real one narrower still."], "caution": "Some of these results are doubtful; see the notes after them.", "values": {"has_imaginary_modes": null, "highest_frequency_cm-1": 332, "optical_frequencies_at_gamma_cm-1": [22, 30, 34, 36, 44, 53, 53, 59, 59, 63, 68, 70, 73, 75, 78, 79, 81, 81, 83, 83, 84, 85, 89, 89, 90, 90, 95, 97, 100, 100, 100, 101, 110, 113, 114, 116, 122, 125, 126, 129, 135, 135, 139, 139, 141, 144, 145, 147, 148, 155, 159, 161, 162, 162, 162, 163, 164, 214, 214, 214, 219, 221, 222, 230, 233, 238, 244, 254, 266, 276, 290, 300, 308, 314, 320], "highest_longitudinal_frequency_at_gamma_cm-1": 332, "frequencies_at_zone_boundary_cm-1": {"q = (1, 0, 0)": [9, 21, 22, 27, 29, 37, 40, 48, 50, 55, 56, 58, 62, 66, 70, 72, 73, 73, 77, 80, 82, 82, 83, 84, 87, 90, 92, 92, 93, 93, 98, 99, 100, 101, 104, 108, 112, 117, 119, 120, 126, 128, 133, 134, 134, 136, 138, 139, 142, 144, 152, 154, 155, 158, 159, 162, 163, 163, 164, 185, 214, 214, 215, 219, 221, 223, 230, 232, 238, 244, 254, 276, 290, 300, 302, 308, 314, 320], "q = (1/2, 1/2, 0)": [11, 32, 44, 44, 47, 49, 51, 51, 55, 57, 61, 62, 65, 67, 68, 70, 73, 73, 74, 75, 78, 79, 80, 82, 86, 86, 88, 88, 98, 100, 102, 102, 107, 108, 109, 110, 111, 114, 116, 118, 121, 122, 128, 128, 129, 133, 135, 136, 140, 144, 146, 149, 153, 155, 163, 163, 166, 169, 178, 192, 212, 213, 217, 217, 221, 222, 230, 239, 243, 252, 261, 272, 274, 290, 294, 300, 313, 314], "q = (0, 0, 1/2)": [30, 30, 44, 44, 48, 48, 51, 51, 56, 56, 61, 61, 69, 69, 70, 70, 74, 74, 78, 78, 82, 82, 84, 84, 90, 90, 92, 92, 97, 97, 101, 101, 106, 106, 108, 108, 108, 108, 111, 111, 121, 121, 125, 125, 130, 130, 143, 143, 146, 146, 151, 151, 153, 153, 158, 158, 164, 164, 169, 169, 214, 214, 222, 222, 231, 231, 232, 232, 256, 256, 276, 276, 282, 282, 294, 294, 321, 321], "q = (1/2, 1/2, 1/2)": [30, 36, 40, 46, 50, 53, 56, 56, 60, 61, 62, 62, 63, 66, 66, 69, 69, 70, 70, 72, 73, 74, 76, 80, 82, 84, 84, 86, 88, 88, 92, 93, 100, 102, 104, 105, 116, 117, 119, 124, 128, 135, 136, 138, 139, 143, 147, 148, 149, 150, 150, 154, 154, 156, 158, 159, 163, 163, 164, 165, 214, 214, 221, 222, 231, 232, 236, 237, 253, 254, 271, 271, 273, 273, 290, 291, 314, 314], "q = (1, 0, 1/2)": [36, 36, 44, 44, 48, 48, 52, 52, 53, 53, 58, 58, 69, 69, 72, 72, 74, 74, 75, 75, 81, 81, 83, 83, 88, 88, 95, 95, 98, 98, 102, 102, 103, 103, 106, 106, 109, 109, 115, 115, 119, 119, 123, 123, 131, 131, 142, 142, 146, 146, 152, 152, 153, 153, 157, 157, 164, 164, 169, 169, 215, 215, 221, 221, 231, 231, 232, 232, 257, 257, 273, 273, 282, 282, 298, 298, 319, 319]}, "dispersion_cm-1": {"(ζ, 0, 0)": {"ζ = 0": [0, 0, 0, 30, 34, 36, 36, 44, 53, 54, 59, 59, 63, 68, 71, 73, 75, 79, 80, 81, 81, 83, 83, 85, 86, 89, 89, 90, 92, 95, 97, 100, 100, 100, 101, 110, 113, 115, 116, 123, 125, 126, 129, 135, 136, 139, 139, 141, 144, 145, 147, 148, 155, 159, 161, 162, 162, 163, 164, 185, 214, 214, 214, 219, 221, 223, 230, 233, 238, 244, 254, 276, 290, 300, 302, 308, 314, 320], "ζ = 1/2*": [6, 12, 20, 24, 35, 35, 39, 41, 54, 56, 58, 60, 61, 68, 69, 71, 76, 76, 78, 80, 81, 83, 84, 85, 87, 88, 89, 91, 95, 97, 98, 99, 100, 100, 103, 109, 111, 117, 118, 122, 124, 129, 129, 134, 136, 139, 139, 139, 141, 145, 150, 150, 155, 159, 160, 162, 163, 163, 164, 185, 214, 214, 214, 219, 221, 223, 230, 232, 238, 244, 254, 276, 290, 300, 302, 308, 314, 320], "ζ = 1": [9, 21, 22, 27, 29, 37, 40, 48, 50, 55, 56, 58, 62, 66, 70, 72, 73, 73, 77, 80, 82, 82, 83, 84, 87, 90, 92, 92, 93, 93, 98, 99, 100, 101, 104, 108, 112, 117, 119, 120, 126, 128, 133, 134, 134, 136, 138, 139, 142, 144, 152, 154, 155, 158, 159, 162, 163, 163, 164, 185, 214, 214, 215, 219, 221, 223, 230, 232, 238, 244, 254, 276, 290, 300, 302, 308, 314, 320]}, "(0, ζ, 0)": {"ζ = 0": [0, 0, 0, 22, 30, 34, 36, 44, 53, 53, 59, 59, 65, 68, 70, 73, 75, 78, 79, 81, 81, 83, 83, 84, 85, 89, 89, 90, 90, 95, 97, 100, 100, 101, 106, 110, 113, 114, 119, 122, 125, 126, 129, 135, 135, 139, 139, 141, 144, 145, 147, 148, 159, 159, 161, 162, 162, 163, 164, 191, 214, 214, 215, 219, 221, 222, 230, 233, 238, 252, 266, 272, 276, 290, 300, 308, 314, 320], "ζ = 1/2*": [11, 32, 43, 45, 46, 50, 51, 52, 56, 56, 60, 62, 66, 67, 68, 68, 73, 74, 75, 76, 77, 77, 79, 82, 86, 87, 88, 89, 99, 100, 101, 104, 105, 108, 110, 110, 111, 112, 116, 118, 121, 122, 128, 128, 129, 133, 134, 136, 140, 144, 146, 150, 151, 156, 162, 165, 165, 169, 178, 192, 212, 213, 217, 217, 221, 222, 230, 239, 242, 252, 262, 272, 274, 292, 293, 300, 313, 314], "ζ = 1": [9, 21, 22, 27, 29, 37, 40, 48, 50, 55, 56, 58, 62, 66, 70, 72, 73, 73, 77, 80, 82, 82, 83, 84, 87, 90, 92, 92, 93, 93, 98, 99, 100, 101, 104, 108, 112, 117, 119, 120, 126, 128, 133, 134, 134, 136, 138, 139, 142, 144, 152, 154, 155, 158, 159, 162, 163, 163, 164, 185, 214, 214, 215, 219, 221, 223, 230, 232, 238, 244, 254, 276, 290, 300, 302, 308, 314, 320]}, "(0, 0, ζ)": {"ζ = 0": [0, 0, 0, 23, 30, 34, 36, 44, 53, 53, 59, 59, 63, 68, 73, 73, 75, 78, 79, 81, 81, 83, 83, 84, 85, 89, 89, 90, 91, 95, 97, 100, 100, 100, 101, 110, 113, 116, 116, 124, 125, 126, 129, 135, 135, 139, 141, 143, 144, 145, 147, 155, 155, 159, 161, 162, 162, 162, 163, 164, 214, 214, 215, 219, 221, 222, 230, 233, 244, 254, 265, 276, 290, 291, 300, 308, 314, 332], "ζ = 1/4*": [24, 26, 28, 32, 39, 43, 47, 50, 51, 56, 59, 61, 66, 68, 69, 73, 75, 75, 77, 78, 83, 83, 85, 85, 86, 89, 89, 93, 94, 94, 97, 98, 99, 103, 104, 109, 110, 113, 119, 120, 124, 127, 128, 128, 133, 137, 138, 142, 146, 147, 150, 151, 154, 158, 159, 159, 161, 163, 165, 169, 214, 214, 218, 222, 223, 228, 232, 240, 243, 256, 267, 278, 286, 287, 297, 301, 316, 329], "ζ = 1/2": [30, 30, 44, 44, 48, 48, 51, 51, 56, 56, 61, 61, 69, 69, 70, 70, 74, 74, 78, 78, 82, 82, 84, 84, 90, 90, 92, 92, 97, 97, 101, 101, 106, 106, 108, 108, 108, 108, 111, 111, 121, 121, 125, 125, 130, 130, 143, 143, 146, 146, 151, 151, 153, 153, 158, 158, 164, 164, 169, 169, 214, 214, 222, 222, 231, 231, 232, 232, 256, 256, 276, 276, 282, 282, 294, 294, 321, 321]}}, "density_of_states": {"bin_width_cm-1": 20, "percent_of_modes": [1, 4, 9, 14, 13, 10, 9, 11, 6, 0, 4, 6, 3, 4, 4, 3, 0]}, "mean_frequency_cm-1": 136, "mean_frequency_by_element_cm-1": {"Nd": 109, "S": 240, "Br": 103}, "debye_temperature_of_the_mean_frequency_K": 262, "widest_gap_cm-1": 19, "branch_groups": [{"branches": 60, "range_cm-1": [0, 193], "kinetic_energy_percent": {"Br": 59, "Nd": 38}}, {"branches": 18, "range_cm-1": [212, 332], "kinetic_energy_percent": {"S": 90}}], "zero_point_energy_meV_per_atom": 25.4, "vibrational_free_energy_meV_per_atom": {"50 K": 24, "100 K": 18, "200 K": -7, "298 K": -43, "600 K": -199, "1000 K": -464}, "vibrational_entropy_J_per_K_mol_atoms": {"50 K": 6.6, "100 K": 16.6, "200 K": 30.8, "298 K": 40.1, "600 K": 57.2, "1000 K": 69.8}, "isochoric_heat_capacity_J_per_K_mol_atoms": {"50 K": 10.6, "100 K": 18.0, "200 K": 22.6, "298 K": 23.8, "600 K": 24.7, "1000 K": 24.8}, "isochoric_specific_heat_at_298_K_J_per_g_K": 0.269, "mean_on_site_force_constant_N_per_m": {"Nd": 124, "S": 116, "Br": 59}, "rms_displacement_along_one_axis_at_298_K_Å": null, "rms_displacement_along_one_axis_at_0_K_Å": null, "rms_displacement_by_axis_at_298_K_Å": null}, "structure": {"cell": {"a": 29.376, "b": 6.849, "c": 7.172, "beta": 94.68}, "sites": [["Nd", "8f", 0.057, 0.1917, 0.4836], ["Nd", "8f", 0.1714, 0.1939, 0.0946], ["S", "4e", 0, 0.9452, 0.25], ["S", "8f", 0.1166, 0.0545, 0.7901], ["Br", "8f", 0.0517, 0.3908, 0.1081], ["Br", "8f", 0.156, 0.4045, 0.4469], ["Br", "8f", 0.2355, 0.0855, 0.8118]], "relaxed_in": "r²SCAN+rVV10", "starting_structure": "a measured one from the Crystallography Open Database"}, "ground_state": {"method": "r²SCAN+rVV10", "program": "our DFT code", "energy_above_hull_meV_per_atom": 1, "magnetic_order_without_4f_moments": "none"}, "notes_on_the_results": {"notes": ["The zone's boundary is listed only where a wave doubles the cell. The softest mode there has 52% of its kinetic energy on Br and 45% on Nd, and moves the atoms mostly along b. Br moves furthest.", "A mode at Γ or on the zone's boundary is too soft, beside the calculation's noise, to be sure of its frequency or that it's real, so the displacements are unsettled and may be far off, and the sums at 50 to 200 K are less sure than the rest."]}, "run_times": {"this_property": ["Our DFT code, r²SCAN+rVV10 single point, 179 runs: from 19 s (26 atoms, 48 k-points) to 2.4 min (52 atoms, 24 k-points) on 16 vCPUs, summing to 3.4 h.", "Our DFT code, r²SCAN DFPT permittivity and Born charges with their ground state (26 atoms, 20 k-points, 96-point k-mesh for the field's response in a reduced basis): 7.2 min on 16 vCPUs (AMD EPYC).", "phonopy, phonon spectrum and thermal properties from given force constants (26 atoms): 8 s on 4 vCPUs (AMD EPYC).", "phonopy, phonon density of states from given force constants (26 atoms): 4 s on 4 vCPUs (AMD EPYC).", "phonopy, phonon dispersion from given force constants (26 atoms): 2 s on 4 vCPUs (AMD EPYC).", "Together these used 56 vCPU-hours."]}}